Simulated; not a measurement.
{"formula": "KPdPS4", "space_group": "I4/mcm", "property": "spin–orbit splittings at the band edges", "method": {"name": "r²SCAN with spin–orbit coupling", "program": "dft", "known_error": "In our tests on 11 semiconductors with no atom heavier than tellurium, r²SCAN's split-off energies were typically 5% under the measured ones (in Carrier and Wei, arXiv:cond-mat/0403409), while its gaps are usually too narrow, and its spin splittings have had only one test against measurement (Sakano et al., arXiv:1205.3005)."}, "notes": ["The bands, and so the gap, were made self-consistent with spin–orbit coupling, with no atom moved.", "The crystal has an inversion, which with time reversal keeps every level twofold, so no band's spins are split.", "Coordinates of k are in the reciprocal axes of the conventional cell.", "The remaining notes are on the crystal's structure and ground state.", "The gap in r²SCAN+rVV10 is typically 20 to 30% too narrow, by our tests."], "structure": {"cell": {"a": 7.76, "c": 12.323}, "sites": [["K", "4a", 0, 0, 0.25], ["Pd", "4d", 0, 0.5, 0], ["P", "4b", 0, 0.5, 0.25], ["S", "16l", 0.1418, 0.6418, 0.1412]], "relaxed_in": "r²SCAN+rVV10", "starting_structure": "a calculated one from the Open Quantum Materials Database"}, "values": {"r²SCAN_gap_without_the_coupling_eV": 1.53, "r²SCAN_gap_with_the_coupling_eV": 1.53, "valence_top_at": "zone-boundary point k = (0, 0, 1)", "conduction_bottom_at": "zone-boundary point k = (0.5, 0.5, 0)", "valence_spin_splitting_meV": 0, "valence_spin_splitting_coefficient_α_eV_Å": 0, "conduction_spin_splitting_meV": 0, "conduction_spin_splitting_coefficient_α_eV_Å": 0}, "ground_state": {"method": "r²SCAN+rVV10", "program": "dft", "energy_above_hull_meV_per_atom": 0, "magnetic_order": "none"}, "notes_on_the_results": {"notes": ["Without the coupling, neither edge is a threefold level that lies clear of the other bands, so no split-off energy is given."]}, "run_times": {"this_property": ["r²SCAN single point, 2 runs (14 atoms): 16 s (3×3×3 k-mesh) and 18 s (5×5×5 k-mesh) on 4 vCPUs (Intel Xeon).", "r²SCAN single point with band energies, 2 runs (14 atoms, 3×3×3 k-mesh): 14 s (bands at 7 k-points) and 28 s (bands at 30 k-points) on 4 vCPUs (Intel Xeon).", "r²SCAN+SOC single point with band energies (14 atoms, 3×3×3 k-mesh, with a search for the band edges over many further k-points): 9 s on 16 vCPUs (Intel Xeon).", "Together these used 7.5 vCPU-minutes."]}}